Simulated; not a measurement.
{"formula": "CH6ClNO", "space_group": "Pbcm", "property": "spin–orbit splittings at the band edges", "method": {"name": "r²SCAN with spin–orbit coupling", "program": "dft", "known_error": "In our tests on 11 semiconductors with no atom heavier than tellurium, r²SCAN's split-off energies were typically 5% under the measured ones (in Carrier and Wei, arXiv:cond-mat/0403409), while its gaps are usually too narrow, and its spin splittings have had only one test against measurement (Sakano et al., arXiv:1205.3005)."}, "notes": ["The bands, and so the gap, were made self-consistent with spin–orbit coupling, with no atom moved.", "The crystal has an inversion, which with time reversal keeps every level twofold, so no band's spins are split.", "The remaining notes are on the crystal's structure and ground state.", "In a crystal of molecules, the gap in r²SCAN+rVV10 was typically 35 to 45% narrower than by G₀W₀ in our tests."], "structure": {"cell": {"a": 7.587, "b": 8.61, "c": 5.93}, "sites": [["C", "4d", 0.1677, 0.1172, 0.25], ["H", "4d", 0.1872, 0.7504, 0.25], ["H", "4d", 0.2715, 0.2046, 0.25], ["H", "8e", 0.0872, 0.1257, 0.0987], ["H", "8e", 0.3277, 0.5497, 0.6046], ["O", "4d", 0.1189, 0.8501, 0.25], ["N", "4d", 0.2524, 0.9641, 0.25], ["Cl", "4d", 0.3574, 0.576, 0.25]], "relaxed_in": "r²SCAN+rVV10", "starting_structure": "a measured one from the Crystallography Open Database"}, "values": {"r²SCAN_gap_without_the_coupling_eV": 6.05, "r²SCAN_gap_with_the_coupling_eV": 6.04, "valence_top_at": "Γ", "conduction_bottom_at": "Γ", "valence_spin_splitting_meV": 0, "valence_spin_splitting_coefficient_α_eV_Å": 0, "conduction_spin_splitting_meV": 0, "conduction_spin_splitting_coefficient_α_eV_Å": 0}, "ground_state": {"method": "r²SCAN+rVV10", "program": "dft", "energy_above_hull_meV_per_atom": 302, "magnetic_order": "none"}, "notes_on_the_results": {"notes": ["Without the coupling, neither edge is a threefold level that lies clear of the other bands, so no split-off energy is given.", "The remaining notes are on the crystal's structure and ground state.", "Its volume ends 5% smaller than in the measured structure from which it began. The calculation leaves out thermal and zero-point expansion."]}, "run_times": {"this_property": ["r²SCAN single point (40 atoms, 24 k-points): 11 s on 4 vCPUs (Intel Xeon).", "r²SCAN single point (40 atoms, 120 k-points): 27 s on 16 vCPUs (Intel Xeon).", "r²SCAN single point with band energies, 2 runs (40 atoms, 24 k-points): 7 s (bands at 52 k-points) and 7 s (bands at 15 k-points) on 16 vCPUs (Intel Xeon).", "r²SCAN+SOC single point with band energies (40 atoms, 24 k-points, with a search for the band edges over many further k-points): 19 s on 16 vCPUs (Intel Xeon).", "Together these used 17 vCPU-minutes."]}}